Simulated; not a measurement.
{"formula": "LaPdAlN", "space_group": "P4/nmm", "property": "plasma frequency and Fermi velocity", "method": {"name": "r²SCAN", "program": "The DFT code and BoltzTraP2 26.3.1", "known_error": "In our tests on 28 metals, its plasma frequencies missed the measured ones by 13% in the median and were mostly too high, most of all in the magnets Fe and FeSn, at 1.7 and 2.6 times the measured."}, "notes": ["BoltzTraP2 interpolated the bands from 360 irreducible k-points. The sums over the Fermi surface are at 300 K, without spin–orbit coupling. The plasma frequency is Drude's, unscreened. All electrons are taken to have one mean free path λ, which isn't calculated. Correlations that make electrons heavier are left out."], "structure": {"origin_choice": 2, "cell": {"a": 3.955, "c": 8.942}, "sites": [["La", "2c", 0.25, 0.25, 0.3581], ["Pd", "2a", 0.75, 0.25, 0], ["Al", "2c", 0.25, 0.25, 0.8341], ["N", "2c", 0.25, 0.25, 0.6252]], "relaxed_in": "r²SCAN", "starting_structure": "a calculated one from the Alexandria database"}, "values": {"plasma_frequency_eV": 4.42, "rms_fermi_velocity_1e5_m_per_s": 6.32, "resistivity_times_mean_free_path_1e-16_ohm_m2": 16.7, "lowest_plasma_frequency_eV": 4.41, "highest_plasma_frequency_eV": 4.45, "resistivity_times_mean_free_path_along_best_axis_1e-16_ohm_m2": 16.0, "resistivity_times_mean_free_path_along_worst_axis_1e-16_ohm_m2": 17.1}, "ground_state": {"method": "r²SCAN", "program": "dft", "energy_above_hull_meV_per_atom": 49, "magnetic_order": "none"}, "notes_on_the_results": {"notes": ["The plasma frequency is 4.41 eV in the ab plane and 4.45 along c, with a root mean square of 4.42. On their own k-mesh, these sums have 0.33 states per eV and atom at the Fermi level.", "The resistivity times λ is 17.1 × 10⁻¹⁶ Ω m² in the ab plane and 16.0 along c, with a harmonic mean of 16.7."]}, "run_times": {"this_property": ["r²SCAN single point with band energies, 2 runs (8 atoms, 294 k-points): 16 s (bands at 72 k-points) and 16 s (bands at 147 k-points) on 4 vCPUs (AMD EPYC).", "r²SCAN single point with band energies, 3 runs (8 atoms, 294 k-points): from 9 s (bands at 360 k-points) to 11 s (bands at 320 k-points) on 16 vCPUs (AMD EPYC), summing to 30 s.", "BoltzTraP2, band interpolation and Boltzmann transport, 3 runs (8 atoms, 5 bands): from 6 s (72 irreducible k-points) to 10 s (360 irreducible k-points) on 4 vCPUs (AMD EPYC), summing to 24 s.", "Together these used 12 vCPU-minutes."]}}